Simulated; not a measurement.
{"subject": "Diffusion of one Zr adatom on Rh(111)", "series": ["Adatoms on Rh(111), in which the adatom changes", "Zr adatoms on metals' close-packed faces, in which the substrate's metal changes"], "substrate": "The cell has Rh₆₄ and one adatom, in 10.69 × 10.69 Å at 60°, and is 22.1 Å high. It was cut from the fcc crystal (a = 3.780 Å in PBEsol), with close-packed rows along x, and its lowest 32 atoms are held. The clean slab was relaxed in each semilocal method, also from one random shake, which found nothing lower by over 0.02 eV. No other reconstruction was tried, whatever the real face does.", "method": {"PBEsol": "Plane-wave PAW in the DFT code, with a cutoff of 420 eV (the middle of a smooth one), 3 × 3 k-points centred on Γ, Gaussian smearing of 0.15 eV extrapolated to zero, and a dipole correction. Sites and saddles were run without spin, unless a test of each found a lower magnetic state. Each site and saddle is converged to 0.03 eV/Å on DFT's own forces, and each saddle's DFT curvature along its path is negative or nearly zero, unless a doubt says otherwise. Forces had an SCF tolerance of 1e-6 eV an atom, which is looser than the default. Each energy had the default, and the program's search for lower electronic states. In a magnetic slab that search keeps the order of the slab's moments.", "r²SCAN+rVV10": "Converged in the same way at its own lattice constant (+0.2%), with a cutoff of 450 eV. Its points began at PBEsol's, and it had no search of its own for other sites or paths.", "RPBE": "Converged in the same way at its own lattice constant (+1.9%), with a cutoff of 420 eV. Its points began at PBEsol's, and it had no search of its own for other sites or paths.", "search": "The learned potential PET-MAD-S v1.6.0, corrected to this case's 10 PBEsol points, proposed the structures. From 6 unlike places it found 2 sites and traced 2 paths between sites, and 4 exchanges with one surface atom, of which DFT followed the lowest if it came within about 0.6 eV of the hops. Every energy here is DFT's, but which sites a saddle joins, and the stability of each point in other directions, rest on that corrected potential. An exchange that DFT didn't follow can still end far below the adatom's lowest site.", "left_out": "The energies have no zero-point or thermal part, and no spin–orbit coupling. The cell is neutral, and the surface has no defects but those named."}, "known_errors": ["Against 87 measured barriers on flat faces, mostly of metals, r²SCAN+rVV10's median error is 26% (0.08 eV), more often too high than too low, which misses our mark of 20%. Between cases that share an adatom or a substrate and differ by over 0.1 eV, it has the right order in 169 of 186 pairs, with a mean error of 47% of the mean difference. The measurements have errors too, and those of different laboratories sometimes differ severalfold. On the 67 that all three have, the median errors are 25% in r²SCAN+rVV10, 26% in PBEsol and 19% in RPBE.", "Against 26 measured adsorption energies of metal atoms, nearly all on metals, r²SCAN+rVV10's median error is 26% (0.53 eV; always guessing the measured median gives 15%), and it binds too strongly in 21. That misses our mark of 10%.", "A harder search from other starts, begun on another potential, was made for 24 random cases of this sort. It changed none of 31 barriers by over 0.03 eV, and 2 more had a value in only one of the searches. Rearranged structures are only met by chance, and it met one over 0.1 eV below the usual search's lowest in 1 of those cases. In one its lowest site was 1.6 eV (20%) higher.", "In 15 random cases on flat metals, two more layers with a finer k-mesh and more vacuum changed barriers by a mean of 0.01 eV (2% of their mean size) and at most 0.03 eV, and adsorption energies by a mean of 0.04 eV (1% or less of their mean size) and at most 0.14 eV. In 1 case the larger cell gave no barrier. In one more the two cells' lowest sites were unlike structures, 2.8 eV apart.", "In 11 random cases on flat metals, a wider cell changed barriers by a mean of 0.01 eV (3% of their mean size) and at most 0.07 eV, and adsorption energies by a mean of 0.04 eV (1% of their mean size) and at most 0.11 eV. In one more the two cells' lowest sites were unlike structures, 1.1 eV apart."], "meanings": "An adsorption energy is from the clean slab and the free atom, and is negative where the atom binds. A barrier for hopping is the highest saddle on the lowest route that was found from the adatom's lowest site to a copy of it, less that site's energy. A structure counts as rearranged, and not as a site, if an atom of the slab has left its place, or if the adatom lies over 2 Å below where it would touch the slab from above (by covalent radii).", "doubts": ["Some of these results are doubtful; see the notes after them."], "energies_eV": {"barrier for hopping, in the easiest direction": {"PBEsol": 0.302, "r²SCAN+rVV10": 0.299, "RPBE": 0.273}, "adsorption energy": {"PBEsol": -8.209, "r²SCAN+rVV10": -7.479, "RPBE": -6.918}}, "agreement_between_methods": ["The barrier for hopping spans 0.029 eV among these 3 methods, or 10% of their mean size.", "The adsorption energy spans 1.291 eV among these 3 methods, or 17% of their mean size.", "They agree on the sign of each energy that more than one of them gives."], "rates_per_second": {"about": "At 25, 100, 250 and 400 °C, for crossing one copy of that saddle from the site that its barrier counts from, by transition-state theory with no tunnelling or recrossing. Every method takes PBEsol's prefactors, which treat the adatom alone, on a held slab, as a quantum harmonic oscillator. The prefactors haven't been checked against measurements, and an error of 0.1 eV in a barrier changes a rate 49-fold at 25 °C and 5.6-fold at 400 °C.", "hopping, in the easiest direction": {"prefactor": "2.3e12, 2.3e12, 2.3e12, 2.3e12 (from vibrations of 2.8, 2.8 and 7.2 THz at the site, and 3.6 and 7.1 THz across the saddle)", "PBEsol": "1.8e7, 1.9e8, 2.8e9, 1.2e10", "r²SCAN+rVV10": "2.0e7, 2.1e8, 3.0e9, 1.3e10", "RPBE": "5.5e7, 4.7e8, 5.3e9, 2.0e10", "fastest_over_slowest": "3.1, 2.5, 1.9, 1.6"}}, "routes_in_PBEsol": {"barrier for hopping, in the easiest direction": "Routes of this height span the whole plane. On the corrected potential one of them has 2 moves, of 1.5 and 1.5 Å, and advances by (-1.3, -2.3) Å."}, "sites_and_saddles_in_PBEsol": {"lowest site": {"place": "an hcp hollow (above an atom of the second layer)", "nearest_neighbours_A": "3 Rh at 2.41", "height_over_the_clean_slab's_outermost_atom_A": 1.84, "most_displaced_atom_of_the_slab": "Rh, by 0.11 Å", "adatom's_Bader_charge_e": 1.27, "adatom's_Hirshfeld_moment_muB": 0.0, "change_in_the_work_function_eV": -1.19, "atoms_around_the_adatom_A": "Zr 0.00 0.00 0.00; Rh -1.41 0.82 -1.78; Rh 0.00 -1.63 -1.78; Rh 1.41 0.82 -1.78; Rh -2.68 -1.55 -1.82; Rh 0.00 3.10 -1.82; Rh 2.68 -1.55 -1.82; Rh 0.00 0.00 -3.99"}, "saddle of the hop": {"energy_over_the_lowest_site_eV": 0.302, "place": "0.2 Å from a bridge", "nearest_neighbours_A": "2 Rh at 2.34, 1 Rh at 2.74", "height_over_the_clean_slab's_outermost_atom_A": 1.87, "most_displaced_atom_of_the_slab": "Rh, by 0.12 Å", "adatom's_Bader_charge_e": 1.27, "adatom's_Hirshfeld_moment_muB": 0.0, "change_in_the_work_function_eV": -1.2, "adatom's_rough_share_of_the_motion_along_the_path": 0.92, "atoms_around_the_adatom_A": "Zr 0.00 0.00 0.00; Rh -0.55 1.35 -1.83; Rh 0.89 -1.15 -1.83; Rh -1.82 -1.05 -1.75; Rh 2.18 1.26 -1.80; Rh -3.19 1.27 -1.85; Rh -0.50 -3.40 -1.85; Rh 0.85 0.49 -4.02; Rh 3.54 -1.06 -1.86; Rh 0.85 3.59 -1.86"}, "other site 1": {"energy_over_the_lowest_site_eV": 0.226, "place": "an fcc hollow (above no atom of the second layer)", "nearest_neighbours_A": "2 Rh at 2.41, 1 Rh at 2.42", "height_over_the_clean_slab's_outermost_atom_A": 1.89, "most_displaced_atom_of_the_slab": "Rh, by 0.11 Å", "adatom's_Bader_charge_e": 1.27, "adatom's_Hirshfeld_moment_muB": 0.0, "change_in_the_work_function_eV": -1.2, "atoms_around_the_adatom_A": "Zr 0.00 0.00 0.00; Rh -1.39 -0.80 -1.80; Rh 1.39 -0.80 -1.80; Rh 0.00 1.61 -1.80; Rh 0.00 -3.10 -1.87; Rh 2.69 1.55 -1.87; Rh -2.69 1.55 -1.87"}}, "clean_surface": {"work_function_eV": {"PBEsol": 5.29, "r²SCAN+rVV10": 5.21, "RPBE": 4.95}, "top_layer's_d_band_centre_from_the_Fermi_level_eV": {"PBEsol": {"Rh": -1.87}}, "largest_Hirshfeld_moment_of_an_atom_muB": {"PBEsol": 0.0, "r²SCAN+rVV10": 0.5, "RPBE": 0.0}}, "free_atom": {"moment_muB": {"PBEsol": 4.0, "r²SCAN+rVV10": 4.0, "RPBE": 2.0}, "note": "Each is that method's lowest state, while the real atom has 2 unpaired electrons (by ASE's table)."}, "notes_on_the_results": {"doubts": ["The clean slab is magnetic in r²SCAN+rVV10 (up to 0.50 μB on an atom), but not in PBEsol and RPBE. That magnetism may be an error of the functional, which its values then carry."]}, "run_times": ["r²SCAN+rVV10 relaxation of a bulk metal in the DFT code (1 atoms): 9 s on 8 vCPUs (AMD EPYC).", "r²SCAN+rVV10 relaxation of a clean slab (64 atoms): 1,197 s on 16 vCPUs (AMD EPYC).", "PBEsol relaxation of a bulk metal in the DFT code (1 atoms): 8 s on 8 vCPUs (AMD EPYC).", "PBEsol relaxation of a clean slab, 2 runs (64 atoms): 31 to 162 s each on 16 vCPUs (AMD EPYC).", "search for sites and paths on the learned potential PET-MAD-S v1.6.0 (65 atoms): 193 s on 8 vCPUs (AMD EPYC).", "PBEsol single points that steer the search in the DFT code, 2 runs (65 atoms): 14 to 16 s each on one H100.", "search for sites and paths on the learned potential PET-MAD-S v1.6.0, corrected to the DFT points so far, 2 runs (65 atoms): 117 to 196 s each on 8 vCPUs (AMD EPYC).", "PBEsol points that settle a minimum, and its search for lower states, in the DFT code, 2 runs (65 atoms): 27 to 47 s each on one H100.", "PBEsol points that settle a saddle, and its search for lower states, in the DFT code (65 atoms): 32 s on one H100.", "PBEsol single point of a clean slab, with the search for lower states, in the DFT code (64 atoms): 168 s on 16 vCPUs (AMD EPYC).", "PBEsol states of a free atom in the DFT code (1 atoms): 100 s on 8 vCPUs (AMD EPYC).", "PBEsol single points for the adatom's vibrations in the DFT code, 2 runs (65 atoms): 19 to 28 s each on one H100.", "r²SCAN+rVV10 single point of a clean slab, with the search for lower states, in the DFT code (64 atoms): 282 s on 16 vCPUs (AMD EPYC).", "r²SCAN+rVV10 states of a free atom in the DFT code (1 atoms): 291 s on 8 vCPUs (AMD EPYC).", "r²SCAN+rVV10 points that settle a minimum, and its search for lower states, in the DFT code, 2 runs (65 atoms): 46 to 47 s each on one H100.", "r²SCAN+rVV10 points that settle a saddle, and its search for lower states, in the DFT code (65 atoms): 46 s on one H100.", "RPBE relaxation of a bulk metal in the DFT code (1 atoms): 8 s on 8 vCPUs (AMD EPYC).", "RPBE relaxation of a clean slab, 2 runs (64 atoms): 42 to 255 s each on 16 vCPUs (AMD EPYC).", "RPBE single point of a clean slab, with the search for lower states, in the DFT code (64 atoms): 211 s on 16 vCPUs (AMD EPYC).", "RPBE states of a free atom in the DFT code (1 atoms): 22 s on 8 vCPUs (AMD EPYC).", "RPBE points that settle a minimum, and its search for lower states, in the DFT code, 2 runs (65 atoms): 32 to 40 s each on one H100.", "RPBE points that settle a saddle, and its search for lower states, in the DFT code (65 atoms): 34 s on one H100."]}